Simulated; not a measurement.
{"material": "amorphous SiO₂/largely crystalline HfO₂ with an oxide layer of 50% La and 50% Ta", "family": "dipole layers between amorphous silica and largely crystalline hafnia", "design": {"dopant": "La", "codopant": "Ta", "share": 50}, "added_cations_1e14_per_cm2": {"La": 3.63, "Ta": 3.63}, "method": "Learned potentials made this structure. NEP89 quenched the two films, and PET-MAD relaxed them, and then, with every mass set to 25 u, melted the middle of the stack at 5000 K, held it at 3200 K for 4.5 ps, cooled it to 1400 K in 9 ps and then to 100 K, and relaxed it. r²SCAN at 500 eV (PAW, Γ point, dipole correction) then relaxed it for up to 12 steps, towards 0.12 eV/Å. Atoms tagged 0 stayed where the potentials put them, and those tagged 2 moved as one body. The undoped stacks' and crystalline oxides' values were calculated beforehand in the DFT code, with the same PAW files. A threshold shift is the vacuum step of a blank, which is the same stack with a layer of HfO₂, less this stack's.", "check_against_measurements": "This method missed its check: for six elements, differences between mean shifts were 0.32 V off, where 0.25 was allowed and predicting no change gives 0.44. That supports a large change's direction, and not its size. The other quantities are unchecked.", "limits": "There is no silicon channel, gate metal or fixed charge, and the layer was put at the interface by hand. The potentials have no explicit long-range electrostatics. PET-MAD's energies favour large dipoles more than r²SCAN's do, so it probably exaggerates differences between layers. The slab's free faces can set its gap. The melt's height is fixed by an assumed volume for each oxide, which the added thickness mostly repeats.", "note": "This is one small glass. Its step scatters from glass to glass by 0.6 to 1.2 V, depending on the layer, so only the mean of many is a prediction. A state's shares are as the DFT code divides it among the atoms, and another division would give other shares.", "zero_of_the_shifts": "The blank only adds HfO₂ to HfO₂, which should shift nothing, yet its vacuum step lies 0.26 ± 0.05 V from that of the stack with no layer, for an unknown cause. So the zero of these shifts is unsure by about that much, and those from the blank were mostly more negative than the measured ones.", "threshold_shift_of_all_cells_V": {"mean": -0.384, "standard_error": 0.066, "cells": 128, "mean_from_the_stack_with_no_layer": -0.119}, "r2SCAN": {"vacuum_step_hafnia_less_silica_eV": -1.374, "slab_gap_eV": 4.347, "highest_filled_state_shares": {"O": 0.95, "Si": 0.0, "Hf": 0.05, "La": 0.0, "Ta": 0.0}, "lowest_empty_state_shares": {"O": 0.39, "Si": 0.0, "Hf": 0.16, "La": 0.09, "Ta": 0.35}, "threshold_shift_V": 0.272, "largest_force_left_eV_per_angstrom": 0.077, "dopants": {"La": {"effective_coordination_number": 5.06, "oxygen_bond_angstrom": 2.417, "share_of_its_oxygens_on_Si": 0.24, "share_of_its_oxygens_on_Hf": 0.76}, "Ta": {"effective_coordination_number": 5.15, "oxygen_bond_angstrom": 1.945, "share_of_its_oxygens_on_Si": 0.19, "share_of_its_oxygens_on_Hf": 0.71}}, "Si_O_Si_bridges": 43, "oxygens_on_one_Si": 10, "O_O_bonds": 0}, "structure_from_the_learned_potentials": {"cell_angstrom": [10.5, 10.5, 30.0], "elements": "O Si O Si O O Si Si O Si O Si O O O O Si O O O O Si Si O O O Si O O O O O Si O O O O Si O O O O Si O O Si Si Si O O O Si O O Si O O O O O O Si Si O O O O O Si Si Si Si O O O O O Hf O Hf O Hf O O O O Hf O O O Hf O O O Hf Hf O O O O O Hf O O O Hf O O O O O Hf Hf Hf Hf Hf Hf O O Hf O O O O Hf Hf O Hf O O Hf O Hf O O O O Hf Hf Hf O O O O O O O O O La O Ta La O O O O O La La O O Ta O O Ta O Ta", "tags": "110001111000001110101000011001101010100010010100000011001001111111111100121211121111221212211211111221221222122112122122212212122222111122121211111111111111111111111111", "positions_angstrom": [[0.154, 9.711, 14.778], [6.326, 0.578, 11.252], [5.775, 4.204, 5.708], [0.482, 7.724, 6.351], [7.397, 4.171, 7.718], [3.041, 3.232, 9.918], [5.977, 8.725, 13.123], [4.104, 6.176, 12.589], [4.865, 5.082, 13.48], [7.151, 4.893, 6.271], [1.87, 5.605, 8.586], [2.647, 4.184, 8.597], [4.549, 8.046, 6.609], [10.038, 4.964, 7.582], [7.311, 2.726, 9.788], [6.277, 6.331, 11.022], [5.054, 6.824, 10.056], [0.224, 9.252, 5.806], [8.013, 7.795, 9.96], [6.677, 8.81, 7.722], [4.604, 8.4, 10.101], [1.114, 0.074, 6.259], [10.056, 5.0, 5.951], [2.691, 8.866, 8.512], [0.391, 0.531, 7.627], [0.665, 4.856, 12.188], [3.651, 1.864, 10.581], [0.072, 7.45, 7.926], [1.223, 1.496, 5.478], [10.136, 5.722, 10.018], [0.935, 1.484, 13.608], [8.544, 4.627, 5.447], [3.167, 9.278, 10.03], [0.797, 4.043, 5.471], [3.155, 2.018, 12.14], [3.434, 2.932, 5.762], [6.766, 10.173, 9.972], [5.918, 7.465, 7.24], [4.088, 4.281, 7.861], [10.306, 6.548, 5.469], [0.638, 7.755, 16.521], [8.363, 1.619, 7.812], [0.286, 5.98, 8.607], [9.202, 3.496, 11.353], [2.669, 10.062, 6.312], [7.662, 7.07, 11.361], [9.507, 0.617, 8.435], [7.537, 9.067, 9.067], [5.611, 6.534, 8.532], [2.092, 7.518, 6.299], [8.942, 9.605, 8.539], [4.738, 3.371, 6.665], [7.695, 1.278, 11.807], [9.64, 1.288, 9.94], [7.131, 2.637, 8.202], [1.788, 3.089, 7.724], [8.705, 6.033, 12.018], [5.706, 2.26, 7.435], [6.842, 6.506, 6.303], [7.36, 8.172, 12.493], [4.67, 7.715, 12.896], [8.524, 2.186, 10.734], [1.329, 5.264, 13.6], [3.915, 6.007, 10.941], [2.56, 6.306, 13.167], [2.32, 8.945, 11.358], [5.64, 10.148, 12.404], [3.246, 0.432, 9.936], [0.072, 0.868, 14.82], [9.786, 4.987, 11.404], [1.808, 2.898, 6.087], [3.081, 8.616, 6.947], [8.769, 8.057, 20.511], [1.935, 9.026, 24.549], [1.966, 5.37, 17.279], [5.435, 9.024, 24.545], [3.812, 4.865, 19.032], [0.226, 7.153, 20.318], [5.356, 2.642, 20.247], [3.686, 2.627, 24.111], [3.338, 7.729, 15.558], [5.24, 9.385, 19.015], [5.735, 3.56, 17.117], [0.915, 1.06, 16.248], [3.688, 4.096, 22.72], [7.187, 4.095, 22.73], [3.669, 1.408, 20.508], [1.944, 6.583, 24.494], [10.151, 6.291, 18.655], [0.185, 4.099, 22.733], [7.184, 2.622, 24.116], [7.774, 2.97, 19.32], [5.154, 7.932, 20.537], [8.934, 6.582, 24.501], [3.64, 6.483, 20.387], [7.033, 1.414, 20.419], [5.434, 0.108, 20.881], [7.199, 5.591, 18.89], [6.946, 0.226, 18.786], [1.939, 3.775, 24.541], [7.189, 1.37, 22.53], [3.295, 0.544, 16.788], [3.693, 6.624, 22.535], [0.178, 1.373, 22.535], [1.837, 5.644, 20.934], [5.438, 5.214, 23.018], [0.183, 9.345, 22.736], [7.188, 6.623, 22.539], [8.973, 5.471, 20.891], [3.684, 9.344, 22.729], [8.933, 3.774, 24.549], [9.114, 4.593, 19.02], [0.189, 9.695, 16.972], [3.686, 7.876, 24.122], [2.351, 7.354, 17.4], [0.185, 7.878, 24.129], [8.935, 5.215, 23.025], [2.083, 0.172, 20.93], [5.436, 1.331, 24.481], [7.185, 7.875, 24.125], [3.684, 1.37, 22.53], [6.959, 8.256, 18.821], [7.187, 9.342, 22.731], [5.437, 6.58, 24.495], [5.181, 7.91, 16.138], [0.184, 2.627, 24.119], [2.378, 2.799, 20.062], [5.436, 10.458, 23.012], [0.187, 6.625, 22.544], [8.933, 9.026, 24.553], [1.934, 10.462, 23.018], [5.433, 3.772, 24.542], [7.032, 6.907, 20.435], [9.464, 0.549, 18.098], [3.11, 0.401, 14.709], [5.001, 9.863, 16.897], [1.933, 1.335, 24.486], [8.934, 10.462, 23.019], [5.759, 4.184, 19.028], [1.938, 5.215, 23.019], [5.91, 6.044, 15.903], [8.931, 1.332, 24.492], [2.148, 7.561, 19.449], [5.511, 5.405, 20.86], [8.859, 4.378, 17.022], [0.307, 3.449, 18.807], [0.297, 6.098, 14.463], [3.916, 0.478, 18.791], [4.373, 7.625, 18.07], [9.294, 6.464, 16.133], [8.745, 0.274, 20.76], [8.575, 9.402, 18.984], [7.969, 2.242, 16.674], [5.248, 1.708, 10.804], [8.827, 8.729, 17.191], [0.046, 9.101, 19.205], [1.985, 3.921, 14.217], [2.186, 9.554, 17.383], [2.113, 8.776, 13.639], [0.321, 1.236, 20.031], [4.277, 2.77, 14.901], [7.098, 3.584, 14.771], [2.743, 2.175, 13.906], [6.187, 8.822, 14.688], [2.836, 2.52, 17.34], [2.166, 3.85, 18.39], [9.084, 1.383, 14.985], [5.532, 4.268, 15.211]]}, "structure_after_r2SCAN": {"cell_angstrom": [10.5, 10.5, 30.0], "elements": "O Si O Si O O Si Si O Si O Si O O O O Si O O O O Si Si O O O Si O O O O O Si O O O O Si O O O O Si O O Si Si Si O O O Si O O Si O O O O O O Si Si O O O O O Si Si Si Si O O O O O Hf O Hf O Hf O O O O Hf O O O Hf O O O Hf Hf O O O O O Hf O O O Hf O O O O O Hf Hf Hf Hf Hf Hf O O Hf O O O O Hf Hf O Hf O O Hf O Hf O O O O Hf Hf Hf O O O O O O O O O La O Ta La O O O O O La La O O Ta O O Ta O Ta", "tags": "110001111000001110101000011001101010100010010100000011001001111111111100121211121111221212211211111221221222122112122122212212122222111122121211111111111111111111111111", "positions_angstrom": [[-0.082, 10.066, 14.672], [6.323, 0.616, 11.218], [5.775, 4.204, 5.708], [0.482, 7.724, 6.351], [7.397, 4.171, 7.718], [3.041, 3.267, 9.918], [5.887, 8.796, 13.146], [3.919, 6.348, 12.526], [4.609, 5.186, 13.385], [7.151, 4.893, 6.271], [1.87, 5.605, 8.586], [2.647, 4.184, 8.597], [4.549, 8.046, 6.609], [10.038, 4.964, 7.582], [7.305, 2.726, 9.783], [6.185, 6.363, 11.034], [5.007, 6.88, 10.032], [0.224, 9.252, 5.806], [7.96, 7.835, 10.028], [6.677, 8.81, 7.722], [4.619, 8.471, 10.071], [1.114, 0.074, 6.259], [10.056, 5.0, 5.951], [2.691, 8.866, 8.512], [0.391, 0.531, 7.627], [0.577, 4.904, 12.233], [3.642, 1.899, 10.58], [0.072, 7.45, 7.926], [1.223, 1.496, 5.478], [10.122, 5.755, 10.018], [0.715, 1.91, 13.598], [8.544, 4.627, 5.447], [3.171, 9.333, 10.008], [0.797, 4.043, 5.471], [3.06, 2.05, 12.103], [3.434, 2.932, 5.762], [6.775, 10.227, 9.928], [5.918, 7.465, 7.24], [4.088, 4.281, 7.861], [10.306, 6.548, 5.469], [0.268, 8.074, 16.419], [8.363, 1.619, 7.812], [0.286, 5.98, 8.607], [9.204, 3.51, 11.304], [2.669, 10.062, 6.312], [7.567, 7.082, 11.405], [9.507, 0.617, 8.435], [7.537, 9.067, 9.067], [5.611, 6.534, 8.532], [2.092, 7.518, 6.299], [8.942, 9.605, 8.539], [4.738, 3.371, 6.665], [7.694, 1.292, 11.801], [9.64, 1.282, 9.94], [7.131, 2.637, 8.202], [1.788, 3.089, 7.724], [8.619, 6.023, 11.999], [5.706, 2.26, 7.435], [6.842, 6.506, 6.303], [7.269, 8.127, 12.601], [4.571, 7.823, 12.892], [8.524, 2.189, 10.723], [1.213, 5.461, 13.604], [3.797, 6.142, 10.882], [2.377, 6.536, 13.077], [2.296, 9.041, 11.321], [5.63, 10.182, 12.348], [3.269, 0.481, 9.885], [-0.137, 1.218, 14.773], [9.737, 5.014, 11.392], [1.808, 2.898, 6.087], [3.081, 8.616, 6.947], [8.348, 8.407, 20.407], [1.474, 9.406, 24.476], [1.512, 5.692, 17.211], [4.974, 9.404, 24.472], [3.392, 5.205, 18.955], [-0.182, 7.514, 20.226], [4.929, 2.968, 20.156], [3.225, 3.006, 24.039], [3.011, 8.0, 15.48], [4.818, 9.718, 18.941], [5.404, 3.853, 17.078], [0.696, 1.342, 16.223], [3.227, 4.476, 22.648], [6.726, 4.475, 22.657], [3.232, 1.745, 20.431], [1.483, 6.963, 24.421], [9.737, 6.623, 18.594], [-0.276, 4.479, 22.66], [6.724, 3.002, 24.043], [7.401, 3.286, 19.287], [4.724, 8.278, 20.46], [8.474, 6.962, 24.428], [3.217, 6.828, 20.311], [6.602, 1.738, 20.343], [4.988, 0.455, 20.805], [6.777, 5.911, 18.819], [6.536, 0.552, 18.708], [1.478, 4.155, 24.468], [6.728, 1.75, 22.457], [2.881, 0.858, 16.736], [3.232, 7.004, 22.462], [-0.284, 1.753, 22.462], [1.39, 6.005, 20.85], [4.977, 5.593, 22.945], [-0.278, 9.724, 22.663], [6.727, 7.002, 22.466], [8.492, 5.828, 20.827], [3.223, 9.724, 22.656], [8.472, 4.153, 24.476], [8.691, 4.932, 18.971], [-0.176, 9.996, 16.895], [3.226, 8.255, 24.049], [1.979, 7.658, 17.315], [-0.276, 8.258, 24.056], [8.474, 5.594, 22.952], [1.635, 0.534, 20.856], [4.975, 1.71, 24.408], [6.724, 8.254, 24.053], [3.223, 1.749, 22.457], [6.531, 8.58, 18.729], [6.726, 9.722, 22.658], [4.976, 6.96, 24.422], [4.839, 8.18, 16.109], [-0.277, 3.006, 24.046], [1.964, 3.158, 20.01], [4.975, 10.838, 22.939], [-0.274, 7.005, 22.471], [8.472, 9.406, 24.48], [1.473, 10.842, 22.945], [4.972, 4.152, 24.469], [6.619, 7.239, 20.354], [9.074, 0.867, 17.994], [2.799, 0.626, 14.65], [4.589, 10.135, 16.838], [1.472, 1.714, 24.413], [8.472, 10.842, 22.946], [5.33, 4.516, 18.963], [1.477, 5.595, 22.946], [5.52, 6.3, 15.819], [8.47, 1.711, 24.42], [1.743, 7.898, 19.354], [5.073, 5.757, 20.785], [8.481, 4.696, 16.981], [-0.118, 3.774, 18.754], [0.15, 6.316, 14.412], [3.471, 0.789, 18.721], [3.984, 7.89, 18.001], [9.006, 6.699, 16.016], [8.306, 0.609, 20.692], [8.156, 9.718, 18.874], [7.631, 2.524, 16.642], [5.235, 1.757, 10.819], [8.45, 9.023, 17.109], [-0.359, 9.436, 19.11], [1.962, 4.2, 14.275], [1.811, 9.82, 17.318], [1.825, 8.975, 13.586], [-0.135, 1.608, 19.977], [4.122, 2.873, 14.897], [6.853, 3.898, 14.744], [2.59, 2.396, 13.839], [6.021, 9.007, 14.713], [2.477, 2.881, 17.287], [1.75, 4.184, 18.329], [8.878, 1.709, 15.01], [5.246, 4.499, 15.158]]}, "run_times": ["melt and quench of 2 cells with the learned potential PET-MAD, 64 runs (168 atoms): 2,310 to 6,753 s each on 4 vCPUs (AMD EPYC, Intel Xeon).", "r²SCAN relaxation, 128 runs (168 atoms): 128 to 709 s each on 16 vCPUs (AMD EPYC, Intel Xeon).", "HSE06 single point, 4 runs (168 atoms): 451 to 754 s each on 16 vCPUs (AMD EPYC)."]}